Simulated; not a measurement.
{"formula": "La8In3Sn", "space_group": "Pmmn", "property": "Mössbauer parameters", "of": {"nucleus": "119Sn"}, "method": {"name": "r²SCAN", "program": "dft", "known_error": "In our tests its isomer shifts missed 27 measured ones by 0.12 mm/s on average, and its splittings were typically a quarter off, and too large for tin(II)."}, "notes": ["The parameters are for atoms at rest. Velocities are for the γ ray of 23.87 keV. The splitting has the sign of eQVzz, for the excited level's tabulated quadrupole moment Q of −132 mb (Stone, IAEA, INDC(NDS)-0833, 2021). A site's number counts its element's sites in the structure's order.", "The hyperfine field rests on the calculated magnetic order, leaves out its orbital and dipolar parts, and isn't given as a value. At Sb in Pd₂MnSb it was 15% too large (Phys. Rev. C 13, OSTI 7362589).", "The isomer shift is against CaSnO₃ or SnO₂, from the density at the nucleus by a straight line that is fitted to the measured shifts of 27 sites. How well it ranks similar crystals hasn't been tested.", "Spin–orbit coupling is left out, which can move the gradients at and beside In and Sn. In our tests it moved some heavy elements' by next to nothing, and Bi's in Bi₂Se₃ by over half.", "The gradients are those of the magnetic state, whose order, uneven filling of the orbitals or slight distortion can give a site a gradient or an asymmetry that the structure's symmetry forbids.", "The remaining notes are on the crystal's structure and ground state.", "r²SCAN can give a metal moments that are too large, or that the real one lacks, and can choose the wrong order."], "structure": {"origin_choice": 2, "cell": {"a": 7.069, "b": 11.326, "c": 19.811}, "sites": [["La", "2a", 0.25, 0.25, 0.0779], ["La", "2a", 0.25, 0.25, 0.5784], ["La", "2b", 0.25, 0.75, 0.0898], ["La", "2b", 0.25, 0.75, 0.5911], ["La", "4c", 0, 0, 0], ["La", "4d", 0, 0, 0.5], ["La", "4e", 0.25, 0.5103, 0.8328], ["La", "4e", 0.25, 0.5117, 0.3327], ["La", "4f", 0.026, 0.25, 0.7509], ["La", "4f", 0.028, 0.25, 0.2497], ["In", "2a", 0.25, 0.25, 0.4121], ["In", "2b", 0.25, 0.75, 0.9235], ["In", "4e", 0.25, 0.0045, 0.1666], ["In", "4e", 0.25, 0.0051, 0.667], ["Sn", "2a", 0.25, 0.25, 0.9122], ["Sn", "2b", 0.25, 0.75, 0.4251]], "relaxed_in": "r²SCAN", "starting_structure": "a guess, made by putting other elements into another crystal's structure, and relaxing or resizing it with learned potentials"}, "values": {"sites": {"Sn1": {"isomer_shift_mm_per_s": 1.83, "quadrupole_splitting_mm_per_s": 0.29, "Vzz_1e21_V_per_m2": -3.22, "asymmetry": 0.66, "Vzz_axis": "along c (towards a neighbouring La)", "contact_hyperfine_field_T": null}, "Sn2": {"isomer_shift_mm_per_s": 1.86, "quadrupole_splitting_mm_per_s": 0.37, "Vzz_1e21_V_per_m2": -4.34, "asymmetry": 0.32, "Vzz_axis": "along b", "contact_hyperfine_field_T": null}}, "mean_isomer_shift_mm_per_s": 1.85}, "ground_state": {"method": "r²SCAN", "program": "dft", "energy_above_hull_meV_per_atom": 2, "magnetic_order": "ferromagnetic"}, "notes_on_the_results": {"notes": ["At Sn1 the calculation gives a contact hyperfine field of −7.2 T, counted as positive along the crystal's net spin moment.", "At Sn2 the calculation gives a contact hyperfine field of −4.6 T, counted as positive along the crystal's net spin moment.", "By Löwdin's projections, Sn1's valence shell holds 1.38 s and 3.05 p electrons, of which the p orbital along the axis of Vzz holds 1.01 electrons, and the two across it 1.02 each on average; Sn2's valence shell holds 1.38 s and 3.07 p electrons, of which the p orbital along the axis of Vzz holds 1.04 electrons, and the two across it 1.02 each on average. These counts move charge from anions to cations, so they compare only between sites with like neighbours, and to about 0.03 electron. In our tests an imbalance of under 0.2 electron followed the gradient poorly. In a few test crystals an s electron was worth about +3.6 mm/s of shift, and a p electron −0.4.", "The remaining notes are on the crystal's structure and ground state.", "The crystal's relaxation began in space group Cmc2_1 with 24 atoms in the primitive cell, and didn't keep that symmetry."]}, "run_times": {"this_property": ["r²SCAN single point with electric field gradients, 2 runs (48 atoms, spin-polarised): 9.7 min (36 k-points) and 52 min (72 k-points) on 16 vCPUs (AMD EPYC).", "r²SCAN single point (48 atoms, 60 k-points, spin-polarised): 23 min on 16 vCPUs (AMD EPYC).", "Together these used 23 vCPU-hours."]}}